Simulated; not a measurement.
{"formula": "CrPd6Te2", "space_group": "I4mm", "property": "relaxed structure and formation energy", "method": {"name": "r²SCAN", "program": "dft", "known_error": "On magnetic metals in our tests, it missed measured formation enthalpies by 0.08 eV per atom and volumes by 2% on average. Its competing phases and elements may have used any of our builds. Put on one zero, their energies agreed within 0.13 meV per atom in nine of ten, but about one magnetic run in fifty ended in another state."}, "notes": ["A learned potential took the relaxation's first steps, and DFT finished it. No distortion of lower symmetry was looked for, except any that an order of spins or orbitals brings, so the crystal may be unstable against one.", "The values with spin–orbit coupling rest on a further run, with no atom moved and the spins started along c. All the others leave it out.", "The hull is built from a list of measured and predicted phases of these elements, in the same method. Most of those were relaxed by a learned potential and then loosely by DFT, which in a few left the potential's cell as it was.", "In our tests the cohesive energies of 22 transition metals missed by 0.4 eV per atom on average, and a compound carries its elements' errors in proportion.", "The states at the Fermi level are averaged over about 0.1 eV.", "A label such as Pd1 counts that element's sites, in the structure's order.", "Our list of phases has no other structure of this formula, so none was compared.", "r²SCAN can give a metal moments that are too large, or that the real one lacks, and can choose the wrong order."], "values": {"formation_energy_eV_per_atom": -0.268, "energy_above_hull_meV_per_atom": 25, "cohesive_energy_eV_per_atom": 3.89, "band_gap_eV": 0.0, "states_at_fermi_level_per_eV_per_atom": 0.77, "unenhanced_sommerfeld_coefficient_mJ_per_K2_per_mol_of_atoms": 1.82, "density_g_per_cm3": 9.51, "volume_Å3_per_atom": 18.35, "magnetic_order": "antiferromagnetic", "kind_of_order_is_decided_in_this_method": true, "net_moment_μB_per_formula_unit": 0.0, "formation_energy_with_spin_orbit_eV_per_atom": -0.26, "band_gap_with_spin_orbit_eV": 0.0, "states_at_fermi_level_with_spin_orbit_per_eV_per_atom": 0.76, "dimensions_of_bonding": 3, "is_polar": true, "nearest_neighbours_Å": {"Pd–Te": 2.62, "Cr–Pd": 2.73, "Pd–Pd": 2.76}, "neighbours": {"Cr": "12 Pd (4 at 2.73, 4 at 2.78 and 4 at 2.84 Å) [cuboctahedron]", "Pd1": "5 Te (1 at 2.62 and 4 at 2.86 Å) and 4 Pd at 2.95 Å", "Pd2": "8 Pd at 2.76 Å and 4 Cr at 2.84 Å [cuboctahedron]", "Pd3": "2 Te at 2.73 Å, 2 Cr at 2.73 Å and 8 Pd (2 at 2.76, 4 at 2.84 and 2 at 2.95 Å)", "Pd4": "2 Te at 2.62 Å, 6 Pd (2 at 2.76 and 4 at 2.84 Å) and 2 Cr at 2.78 Å", "Te1": "5 Pd at 2.62 Å", "Te2": "8 Pd (4 at 2.73 and 4 at 2.86 Å)"}, "lowest_mixture_of_other_formulas": [{"formula": "Pd3Te2", "space_group": "R32", "share_of_atoms": 0.556, "formation_energy_eV_per_atom": -0.398, "structure_is_from": "OQMD"}, {"formula": "CrPd3", "space_group": "Pm-3m", "share_of_atoms": 0.444, "formation_energy_eV_per_atom": -0.161, "structure_is_from": "the Materials Project"}], "energy_above_that_mixture_meV_per_atom": 25}, "structure": {"cell": {"a": 4.017, "c": 20.462}, "sites": [["Cr", "2a", 0, 0, 0], ["Pd", "2a", 0, 0, 0.196], ["Pd", "2a", 0, 0, 0.4982], ["Pd", "4b", 0, 0.5, 0.0906], ["Pd", "4b", 0, 0.5, 0.4061], ["Te", "2a", 0, 0, 0.3239], ["Te", "2a", 0, 0, 0.681]], "relaxed_in": "r²SCAN", "before_relaxation": {"source": "a calculated one, made by putting other elements into a structure from the Materials Project or the Crystallography Open Database and relaxing it with the learned potential PET-OMat", "space_group": "I4mm", "cell": {"a": 4.029, "c": 20.678}, "sites": [["Cr", "2a", 0, 0, 0], ["Pd", "2a", 0, 0, 0.1976], ["Pd", "2a", 0, 0, 0.4983], ["Pd", "4b", 0, 0.5, 0.0905], ["Pd", "4b", 0, 0.5, 0.4066], ["Te", "2a", 0, 0, 0.3243], ["Te", "2a", 0, 0, 0.6807]]}}, "notes_on_the_results": {"notes": ["Through its 5 Te, Pd1 shares edges with 8 Pd, and corners with 16 Pd (Pd–Te–Pd 126 to 168°). Through its 2 Te, Pd3 shares edges with 2 Pd, and corners with 10 Pd (Pd–Te–Pd 63 to 126°). Through its 2 Te, Pd4 shares corners with 8 Pd (Pd–Te–Pd 66 to 130°). That count leaves out Cr.", "The formation energy is relative to antiferromagnetic bcc Cr, fcc Pd (ferromagnetic in r²SCAN, unlike the real metal; the moments lower that metal by about 10 meV per Pd atom) and trigonal Te."]}, "run_times": {"relaxation_and_ground_state": ["r²SCAN single point, 4 runs (9 atoms, spin-polarised): from 13 s (64 k-points) to 44 s (576 k-points) on 4 vCPUs (AMD EPYC), summing to 97 s.", "r²SCAN single point, 5 runs (18 atoms, spin-polarised): from 21 s (128 k-points, light settings) to 52 s (280 k-points) on 16 vCPUs (AMD EPYC), summing to 2.6 min.", "r²SCAN relaxation, 2 runs (spin-polarised): 20 s (9 atoms, 256 k-points, 5 steps) and 35 s (18 atoms, 128 k-points, 4 steps) on 16 vCPUs (AMD EPYC).", "r²SCAN single point with band energies (18 atoms, 280 k-points, bands at 141 k-points, spin-polarised): 2.7 min on 16 vCPUs (Intel Xeon).", "r²SCAN single point with density of states (18 atoms, 75 k-points, 600-point k-mesh for the density of states, spin-polarised): 44 s on 16 vCPUs (AMD EPYC).", "r²SCAN+SOC single point with density of states (18 atoms, 75 k-points, 600-point k-mesh for the density of states): 1.8 min on 16 vCPUs (AMD EPYC).", "Together these used 2.4 vCPU-hours."]}}